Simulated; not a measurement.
{"formula": "CrAgAu6", "space_group": "P4/mmm", "property": "Mössbauer parameters", "of": {"nucleus": "197Au"}, "method": {"name": "r²SCAN", "program": "dft", "known_error": "Those of linear gold(I) were 11 to 38% too small, and those of square-planar gold(III) up to 1.9 mm/s off, most of all where the measured one is near zero. These runs use the DFT code's usual PAW data, as the ground state did."}, "notes": ["The hyperfine field rests on the calculated magnetic order, leaves out its orbital and dipolar parts, which can be as large, and isn't given as a value. It has hardly been tested at this nucleus, and may be several times off.", "Spin–orbit coupling is left out, which can move the gradients at and beside Au. In our tests it moved some heavy elements' by next to nothing, and Bi's in Bi₂Se₃ by over half.", "The gradients are those of the magnetic state, whose order, uneven filling of the orbitals or slight distortion can give a site a gradient or an asymmetry that the structure's symmetry forbids.", "The remaining notes are on the crystal's structure and ground state.", "r²SCAN puts the magnetic metals Cr, Fe and Co too low in energy beside many of their compounds, so one that has been made can seem unstable, most of all where that element is among its competing phases.", "r²SCAN can give a metal moments that are too large, or that the real one lacks, and can choose the wrong order."], "caution": "Some of these results are doubtful; see the notes after them.", "values": {"sites": {"Au1": {"isomer_shift_mm_per_s": null, "quadrupole_splitting_mm_per_s": -0.42, "Vzz_1e21_V_per_m2": -3.97, "asymmetry": 0, "Vzz_axis": "along c", "contact_hyperfine_field_T": null}, "Au2": {"isomer_shift_mm_per_s": null, "quadrupole_splitting_mm_per_s": -0.23, "Vzz_1e21_V_per_m2": -2.16, "asymmetry": 0, "Vzz_axis": "along c", "contact_hyperfine_field_T": null}, "Au3": {"isomer_shift_mm_per_s": null, "quadrupole_splitting_mm_per_s": -0.38, "Vzz_1e21_V_per_m2": -3.58, "asymmetry": 0.0, "Vzz_axis": "at right angles to c", "contact_hyperfine_field_T": null}}}, "structure": {"cell": {"a": 4.112, "c": 8.158}, "sites": [["Cr", "1a", 0, 0, 0], ["Ag", "1b", 0, 0, 0.5], ["Au", "1c", 0.5, 0.5, 0], ["Au", "1d", 0.5, 0.5, 0.5], ["Au", "4i", 0, 0.5, 0.246]], "relaxed_in": "r²SCAN", "starting_structure": "a calculated one from the Alexandria database"}, "ground_state": {"method": "r²SCAN", "program": "dft", "energy_above_hull_meV_per_atom": 12, "magnetic_order": "ferromagnetic"}, "notes_on_the_results": {"notes": ["The parameters are for atoms at rest. Velocities are for the γ ray of 77.3 keV. The splitting has the sign of eQVzz, for the ground level's tabulated quadrupole moment Q of +547 mb (Stone, IAEA, INDC(NDS)-0833, 2021). A site's number counts its element's sites in the structure's order.", "At Au1 the isomer shift comes out as +0.79 mm/s.", "At Au1 the calculation gives a contact hyperfine field of −71.2 T, counted as positive along the crystal's net spin moment.", "At Au2 the isomer shift comes out as 0.00 mm/s.", "At Au2, a coarser mesh of k-points changes the quadrupole splitting by 0.03 mm/s.", "At Au2 the calculation gives a contact hyperfine field of +34.1 T, counted as positive along the crystal's net spin moment.", "At Au3 the isomer shift comes out as +0.50 mm/s.", "At Au3, a coarser mesh of k-points changes the quadrupole splitting by 0.03 mm/s.", "At Au3 the calculation gives a contact hyperfine field of −32.5 T, counted as positive along the crystal's net spin moment.", "By Löwdin's projections in the DFT code, Au1's d orbitals hold 9.73 electrons, and dxy + dx²−y² − (dxz + dyz)/2 − dz² is 0.00, with z along the axis of Vzz; Au2's d orbitals hold 9.79 electrons, and dxy + dx²−y² − (dxz + dyz)/2 − dz² is +0.01, with z along the axis of Vzz; Au3's d orbitals hold 9.76 electrons, and dxy + dx²−y² − (dxz + dyz)/2 − dz² is 0.00, with z along the axis of Vzz. These counts move charge from anions to cations, so they compare only between sites with like neighbours, and to about 0.03 electron. A positive imbalance makes Vzz more positive, but uneven p orbitals, which aren't counted, often outweigh it.", "The isomer shift is against a source in Pt, from the density at the nucleus by a straight line that is fitted to the measured shifts of 12 sites. It misses those by nearly a fifth of their range, so the shift isn't given as a value."]}, "run_times": {"this_property": ["r²SCAN single point with electric field gradients (8 atoms, 2,744 k-points, spin-polarised): 2.2 min on 16 vCPUs (Intel Xeon).", "r²SCAN single point with electric field gradients on a coarser k-mesh as a check (8 atoms, 1,352 k-points, spin-polarised): 77 s on 4 vCPUs (Intel Xeon).", "r²SCAN single point (8 atoms, 648 k-points, spin-polarised): 50 s on 4 vCPUs (AMD EPYC).", "Together these used 44 vCPU-minutes."]}}